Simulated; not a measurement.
{"formula": "CeNiPdP2", "space_group": "P4/nmm", "property": "relaxed structure and formation energy", "method": {"name": "r²SCAN", "program": "dft", "known_error": "On compounds other than oxides and halides in our tests, it missed measured formation enthalpies by 0.06 eV per atom and volumes by 1.6% on average. Its competing phases and elements may have used any of our builds. Put on one zero, their energies agreed within 0.13 meV per atom in nine of ten, but about one magnetic run in fifty ended in another state."}, "notes": ["A learned potential took the relaxation's first steps, and DFT finished it. No distortion of lower symmetry was looked for, except any that an order of spins or orbitals brings, so the crystal may be unstable against one.", "The hull is built from a list of measured and predicted phases of these elements, in the same method. Most of those were relaxed by a learned potential and then loosely by DFT, which in a few left the potential's cell as it was.", "In our tests the cohesive energies of 22 transition metals missed by 0.4 eV per atom on average, and a compound carries its elements' errors in proportion.", "The states at the Fermi level are averaged over about 0.1 eV.", "A label such as P1 counts that element's sites, in the structure's order.", "Our list of phases has no other structure of this formula, so none was compared.", "r²SCAN leaves the 4f electron of trivalent Ce at the Fermi level, which can make an insulator a metal. A partly filled 4f shell has several states in r²SCAN, and a calculation can end in one that is up to 0.1 eV per atom above the lowest.", "r²SCAN can give a metal moments that are too large, or that the real one lacks, and can choose the wrong order.", "The moment on Ce is the spin alone, without the orbital moment, which opposes the spin and is usually larger."], "caution": "Some of these results are doubtful; see the notes after them.", "structure": {"origin_choice": 2, "cell": {"a": 4.171, "c": 9.248}, "sites": [["Ce", "2c", 0.25, 0.25, 0.2616], ["Ni", "2c", 0.25, 0.25, 0.6043], ["Pd", "2a", 0.75, 0.25, 0], ["P", "2b", 0.75, 0.25, 0.5], ["P", "2c", 0.25, 0.25, 0.8503]], "relaxed_in": "r²SCAN", "before_relaxation": {"source": "a guess, made by putting other elements into another crystal's structure, and relaxing or resizing it with learned potentials", "space_group": "P4/nmm", "origin_choice": 2, "cell": {"a": 4.151, "c": 9.291}, "sites": [["Ce", "2c", 0.25, 0.25, 0.2602], ["Ni", "2c", 0.25, 0.25, 0.603], ["Pd", "2a", 0.75, 0.25, 0], ["P", "2b", 0.75, 0.25, 0.5], ["P", "2c", 0.25, 0.25, 0.8477]]}}, "values": {"formation_energy_eV_per_atom": -1.093, "energy_above_hull_meV_per_atom": 0, "cohesive_energy_eV_per_atom": 4.99, "band_gap_eV": 0.0, "states_at_fermi_level_per_eV_per_atom": 0.6, "unenhanced_sommerfeld_coefficient_mJ_per_K2_per_mol_of_atoms": 1.41, "density_g_per_cm3": 7.58, "volume_Å3_per_atom": 16.09, "magnetic_order": "antiferromagnetic", "kind_of_order_is_decided_in_this_method": true, "net_moment_μB_per_formula_unit": 0.0, "dimensions_of_bonding": 3, "is_polar": false, "nearest_neighbours_Å": {"Ni–P": 2.28, "Pd–P": 2.5, "Ce–P": 3.03}, "neighbours": {"Ce": "8 P (4 at 3.03 and 4 at 3.13 Å), 5 Ni (1 at 3.17 and 4 at 3.20 Å) and 4 Pd at 3.19 Å [1 more P at 3.80 Å]", "Ni": "5 P (1 at 2.28 and 4 at 2.30 Å) and 5 Ce (1 at 3.17 and 4 at 3.20 Å) [NiP₅ square pyramid]", "Pd": "4 P at 2.50 Å, 4 Pd at 2.95 Å and 4 Ce at 3.19 Å [PdP₄ tetrahedron]", "P1": "4 Ni at 2.30 Å and 4 Ce at 3.03 Å", "P2": "1 Ni at 2.28 Å, 4 Pd at 2.50 Å and 4 Ce at 3.13 Å"}, "shortest_distances_of_other_pairs_Å": {"Ni–Ni": 3.52}, "lowest_mixture_of_other_formulas": [{"formula": "CeNi2P2", "space_group": "Pnma", "share_of_atoms": 0.5, "formation_energy_eV_per_atom": -1.102, "structure_is_by_analogy": true}, {"formula": "Ce2Pd4P3", "space_group": "I-4m2", "share_of_atoms": 0.386, "formation_energy_eV_per_atom": -1.14, "structure_is_by_analogy": true}, {"formula": "PdP2", "space_group": "C2/c", "share_of_atoms": 0.086, "formation_energy_eV_per_atom": -0.497, "structure_is_from": "the Materials Project"}, {"formula": "CeP", "space_group": "Fm-3m", "share_of_atoms": 0.029, "formation_energy_eV_per_atom": -1.767, "structure_is_from": "the Materials Project"}], "energy_above_that_mixture_meV_per_atom": -9}, "notes_on_the_results": {"notes": ["Through its 8 P, Ce shares faces with 4 Ce and 5 Ni, edges with 4 Ce and 4 Pd, and corners with 4 Ce, 4 Ni and 8 Pd. Through its 5 P, Ni shares faces with 5 Ce, edges with 4 Ni, and corners with 4 Ce, 4 Ni (Ni–P–Ni 130°) and 4 Pd. Through its 4 P, Pd shares edges with 4 Ce and 4 Pd, and corners with 8 Ce, 4 Ni and 4 Pd (Pd–P–Pd 113°).", "The formation energy is relative to fcc Ce, ferromagnetic fcc Ni, fcc Pd (ferromagnetic in r²SCAN, unlike the real metal; the moments lower that metal by about 10 meV per Pd atom) and black P (measured enthalpies usually start from red P or else from white P, which lies higher).", "The relaxed crystal is itself among the listed phases, one built by analogy with a form of LaNiPdP₂.", "In its magnetic order, a distortion strains the crystal by up to 0.6% and shifts atoms by up to 0.02 Å, which is averaged out in the structure that is given."]}, "run_times": {"relaxation_and_ground_state": ["The learned potential PET-OMat, first guess at the structure, which DFT may not use (10 atoms): 12 s on 4 vCPUs (AMD EPYC).", "r²SCAN single point, 6 runs (10 atoms, spin-polarised): from 57 s (64 k-points) to 2.6 min (294 k-points, light settings) on 4 vCPUs (Intel Xeon), summing to 11 min.", "r²SCAN single point, 5 runs (spin-polarised): from 68 s (10 atoms, 576 k-points) to 6.0 min (20 atoms, 294 k-points) on 16 vCPUs (Intel Xeon), summing to 12 min.", "r²SCAN relaxation, 2 runs (spin-polarised): 80 s (10 atoms, 256 k-points, 6 steps) and 15 min (20 atoms, 294 k-points, 5 steps) on 16 vCPUs (Intel Xeon).", "r²SCAN single point (10 atoms, 294 k-points, light settings): 15 s on 4 vCPUs (Intel Xeon).", "r²SCAN single point, 5 runs (20 atoms, spin-polarised): from 37 s to 74 s (both of those: 192 k-points, light settings) on 16 vCPUs (Intel Xeon), summing to 4.7 min.", "r²SCAN relaxation, 2 runs (20 atoms, spin-polarised, 5 steps): 60 s (126 k-points) and 2.2 min (300 k-points) on 16 vCPUs (Intel Xeon).", "r²SCAN single point with band energies (20 atoms, 300 k-points, bands at 222 k-points, spin-polarised): 99 s on 16 vCPUs (Intel Xeon).", "Together these used 11 vCPU-hours."]}}